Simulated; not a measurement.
{"step": "SiCl3CH3* → SiCl2CH3* + Cl*", "face": "C49-TiSi₂(021)", "about": "Part of a network of reactions for the thermal atomic layer deposition of TiSi2 on itself. The slab was cut from the crystal at rev-vdW-DF2's lattice (a = 3.537, b = 13.585, c = 3.572 Å), and is 8.6 Å thick, with its lowest 56% of atoms held and Si outermost. In rev-vdW-DF2 it had the lowest surface energy, by only 0.1%, of 34 endings of 9 low-index faces that aren't polar, each in its smallest cell, at chemical potentials midway between those of the film's equilibria with its two neighbouring solids. In rev-vdW-DF2's tests of this slab with Cl, CO and an adatom, a finer k-mesh than the energies' moved an energy of adsorption by up to 0.010 eV (0.7%), a wider cell (where the site was the same) by 0.01 eV (0.8%), and more held layers by 0.04 eV (3.3%), where the percentages are of those energies' mean size. By rev-vdW-DF2's static energies this ending would take up more Si even at the film's Si-poor limit, so a lone fragment here binds to a face that would probably be partly covered. The solid TiSi2 of a cycle's reactions is the usual form, against which this one's static energy is -0.015 eV an atom in rev-vdW-DF2. The film is taken to be this form of the crystal, though it may grow in another, or be amorphous.", "method": "Plane-wave PAW DFT in our DFT code. rev-vdW-DF2 made the structures and vibrations, from starts that learned potentials proposed, and r²SCAN+rVV10, optB88-vdW and RPBE are single points on those structures. optB88-vdW is close kin to rev-vdW-DF2, so their agreement shows little, and RPBE has no dispersion, so it binds large fragments too weakly. A star marks what is adsorbed. Each fragment is alone in its cell on a clean face, where a film that grows is crowded and rough. Energies are electronic, with no zero-point energy unless they say so. The slab is Ti30Si60, with its lowest 50 atoms held, in a cell of 1.36 nm² by 27.5 Å, with a dipole correction. Its k-mesh is 2×2 shifted for structures and 3×3 for energies, which are extrapolated from a Gaussian smearing of 0.2 eV. Each energy had a search for lower electronic states. rev-vdW-DF2's also tested for a magnet, and the other methods have spin only where it found one. Wavenumbers are with the slab held still, so by the reduced mass the stretch of a bond to one of its atoms is too low, by up to about half where that atom is much the lighter. Reactants and products are each at their lowest found, and apart, from runs that aren't among those timed here. For a metal complex that any cycle doses, a whole silane, H2, O2, O3 and N2O, that is only among the forms in which it lands from the gas. Free molecules and solids were relaxed in rev-vdW-DF2 too, in cells and meshes of their own, and each method has one cutoff for them and the slab. Atoms count as bonded within 1.22 times the sum of their covalent radii plus 0.1 Å, and hollows of different stacking aren't told apart.", "search": "The learned potential PET-MAD began 18 scans and 40 guesses with the bonds half made, and refined the lowest, which it also tried at 24 other places. Another learned potential climbed from 32 copies of the lowest tops. DFT tried 3 of the lowest paths, and a lower one may exist. Moves between sites and conformers are taken to be faster than the step. One calculator jumped between all these structures, which is the likely cause of any warning on its trajectory's energy.", "known_errors": ["Against 15 barriers of small molecules on Ru, Rh, Ir and NiAl, derived from measurements (three are those of functionals that match molecular beams, one of them RPBE), the mean absolute error was 0.41 eV (46% of the mean size) in rev-vdW-DF2, 0.50 (55%) in r²SCAN+rVV10, 0.35 (39%) in optB88-vdW and 0.16 (18%) in RPBE. On average rev-vdW-DF2 put the 7 from the gas 0.56 eV (77%) too low, the 5 splittings on the surface 0.29 eV (31%) too low and the 3 recombinations 0.28 eV (22%) too high. In rev-vdW-DF2, 29 differences between them of over 0.2 eV (0.87 on average) were 58% off, and 86% had the right sign. So rev-vdW-DF2 missed our pass mark (0.2 eV and 25%, with differences under 50% off and 85% right in sign). RPBE met it. Trends between faces are barely tested. No measured case had a halogen, a precursor or a large ligand, or was on Mo or a silicide.", "A random 162 steps were searched again on PET-MAD alone, about three times as hard and from another seed. In rev-vdW-DF2 its top was over 0.1 eV lower (about 14% of a typical barrier) in 24, and that much higher in 11. Only 10 of the lower ones were converged saddles that lead to the products, and those were at most 0.5 eV lower.", "As a test of the program alone, VASP made r²SCAN+rVV10 single points on the same structures for 1099 steps of smaller fragments without spin. Its barriers differed from our DFT code's by a mean 0.004 eV (0.6% of their mean size), and by at most 0.03."], "outcome": "The top is a saddle that was converged on DFT's forces, with a negative curvature along its mode. DFT relaxations from its two sides gave the structures before and after it. Those could stop at 0.05 eV/Å, so either may be a shelf and no true minimum.", "top_above_the_reactants_eV": {"r²SCAN+rVV10": 0.82, "optB88-vdW": 0.76, "RPBE": 1.29}, "top_above_the_free_molecule_eV": {"r²SCAN+rVV10": 0.43, "optB88-vdW": 0.27, "RPBE": 1.46, "signs": "agree"}, "reaction_energy_eV": {"rev-vdW-DF2": -1.07, "r²SCAN+rVV10": -1.17, "optB88-vdW": -1.0, "RPBE": -0.47, "range": "0.70 eV, 75% of their mean size (0.17 eV without RPBE)", "signs": "agree"}, "rates": {"about": "By transition-state theory, at kT/h over the highest in free energy of the top and the two sides, with no tunnelling, diffusion or count of equivalent paths. Where two fragments meet, a constant is per site, and is to be multiplied by both coverages. The adsorbate's atoms vibrate harmonically on a rigid slab, with imaginary modes and those under 50 cm⁻¹ raised to that, which understates the entropy of what is loosely bound.", "°C": [200, 300, 400], "forward": {"rev-vdW-DF2_zero_point_change_to_the_top_eV": -0.02, "rev-vdW-DF2_prefactor_over_the_top_at_300_°C_per_s": "6.0e+11", "log10_rate_constant_per_s": {"rev-vdW-DF2": [4.6, 5.9, 6.8], "r²SCAN+rVV10": [3.3, 4.8, 5.8], "optB88-vdW": [3.9, 5.3, 6.3], "RPBE": [-1.7, 0.7, 2.4], "range": [6.3, 5.2, 4.4], "range_without_RPBE": [1.3, 1.1, 1.0]}}, "backward": {"rev-vdW-DF2_zero_point_change_to_the_top_eV": -0.01, "rev-vdW-DF2_prefactor_over_the_top_at_300_°C_per_s": "2.4e+12", "log10_rate_constant_per_s": {"rev-vdW-DF2": [-6.3, -3.0, -0.7], "r²SCAN+rVV10": [-8.7, -5.0, -2.4], "optB88-vdW": [-6.3, -3.0, -0.7], "RPBE": [-6.2, -2.9, -0.6], "range": [2.5, 2.1, 1.8], "range_without_RPBE": [2.4, 2.0, 1.7]}}, "from_the_gas": {"about": "Of an ideal gas that is trapped at every collision, and then either leaves or takes this step, on 15 sites a nm².", "collisions_per_site_and_s_at_10_Pa": [6600.0, 6000.0, 5500.0], "log10_chance_per_collision": {"rev-vdW-DF2": [-8.0, -7.2, -6.7], "r²SCAN+rVV10": [-9.2, -8.3, -7.5], "optB88-vdW": [-7.5, -6.8, -6.3], "RPBE": [-20.2, -17.3, -15.2], "range": [12.7, 10.5, 8.9], "range_without_RPBE": [1.7, 1.5, 1.2]}}}, "in_rev-vdW-DF2": {"apart": {"SiCl3CH3*": "no bond to the slab", "SiCl2CH3*": "Si to 1 Si", "Cl*": "Cl to 1 Si and 1 Ti"}, "along_the_path": {"before": {"eV_against_the_top_on_the_structures_mesh": -0.7, "parting_Si5–Cl7_Å": 2.06, "bonded": "no bond to the slab"}, "top": {"eV_against_the_top_on_the_structures_mesh": 0.0, "parting_Si5–Cl7_Å": 2.33, "bonded": "Si to 1 Si; Cl to 1 Ti"}, "after": {"eV_against_the_top_on_the_structures_mesh": -1.22, "parting_Si5–Cl7_Å": 4.77, "bonded": "Si to 1 Si; Cl to 1 Si"}}, "at_the_top": {"bonds_to_the_slab_Å": {"Si5–Si(s)": [2.73], "Cl7–Ti(s)": [2.69]}, "own_bonds_Å": {"C1–H2": 1.1, "C1–H3": 1.1, "C1–H4": 1.1, "C1–Si5": 1.88, "Si5–Cl6": 2.11, "Si5–Cl7": 2.33, "Si5–Cl8": 2.08}, "bader_charge_e": -0.34, "bader_charges_e": {"C1": -0.7, "H2": 0.03, "H3": 0.02, "H4": 0.05, "Si5": 2.4, "Cl6": -0.72, "Cl7": -0.67, "Cl8": -0.74}, "work_function_eV": {"clean": 4.95, "with_it": 5.22}, "d_band_centre_of_the_bonded_atoms_when_clean_eV": 1.01, "largest_move_of_a_slab_atom_Å": 0.2, "wavenumbers_cm-1": "73i 25 29 55 84 103 132 169 170 193 230 233 285 424 477 684 768 804 1209 1385 1390 2926 3013 3028", "structure_Å": "C1 0.00 0.00 2.58; H2 -0.31 1.01 2.26; H3 0.82 -0.34 1.92; H4 0.32 0.03 3.63; Si5 -1.47 -1.16 2.39; Cl6 -2.40 -0.79 4.26; Cl7 -3.60 -1.03 1.48; Cl8 -0.98 -3.18 2.57; Si(s) -1.18 -1.22 -0.32; Ti(s) -3.81 -1.43 -1.18"}}, "notes": ["SiCl3CH3* is taken as it lands from the gas, with no full bond from its Si to the slab. A form with one may be much lower, and may be the one in which it lands on another face.", "In RPBE the reactant lies above the free molecule at this structure, so that method's rates here mean little."], "run_times": ["a search for a fragment's poses with the learned potential PET-MAD (98 atoms): 634 s on 16 vCPUs (Intel Xeon).", "a search for a step's saddles with the learned potential PET-MAD (98 atoms): 1,517 s on 16 vCPUs (Intel Xeon).", "rev-vdW-DF2 search for a saddle and its ends in our DFT code, with the learned potential PET-MAD choosing the steps, 2 runs (98 atoms): 1,502 to 1,777 s each on 16 vCPUs (AMD EPYC, Intel Xeon).", "rev-vdW-DF2 relaxation of a slab in our DFT code (90 atoms): 52 s on 16 vCPUs (Intel Xeon).", "rev-vdW-DF2 single point on a slab in our DFT code, with a search for lower electronic states, 3 runs (90 to 98 atoms): 22 to 425 s each on 16 vCPUs (AMD EPYC, Intel Xeon).", "r²SCAN+rVV10 single point on a slab in our DFT code, with a search for lower electronic states, 2 runs (90 to 98 atoms): 124 to 202 s each on 16 vCPUs (AMD EPYC).", "optB88-vdW single point on a slab in our DFT code, with a search for lower electronic states, 2 runs (90 to 98 atoms): 43 to 68 s each on 16 vCPUs (AMD EPYC, Intel Xeon).", "RPBE single point on a slab in our DFT code, with a search for lower electronic states, 2 runs (90 to 98 atoms): 38 to 60 s each on 16 vCPUs (AMD EPYC).", "searches for saddles and their ends with a learned potential, and not DFT (98 atoms): 26 s on one shared H100.", "rev-vdW-DF2 force constants of an adsorbate by finite differences in our DFT code, 2 runs (98 atoms): 361 to 567 s each on 16 vCPUs (AMD EPYC, Intel Xeon)."]}